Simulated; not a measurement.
{"formula": "C3H9Cl2N5", "space_group": "P-1", "property": "effective masses", "method": {"name": "r²SCAN+rVV10 without spin–orbit coupling or phonons, as the bare bands' conductivity masses, averaged over each edge's carriers at 300 K", "program": "The DFT code and BoltzTraP2 26.3.1"}, "notes": ["A carrier's mass is the harmonic mean over directions.", "The distance to the next band is the least at one k-point, among the states within 0.1 eV of the edge.", "Coordinates of k are in the reciprocal axes of the conventional cell.", "The remaining notes are on the crystal's structure and ground state.", "In a crystal of molecules, the gap in r²SCAN+rVV10 was typically 35 to 45% narrower than by G₀W₀ in our tests."], "caution": "Some of these results are doubtful; see the notes after them.", "values": {"electron_mass_mₑ": 2.9, "electron_masses_by_direction_mₑ": {"at 4° from a": 1.2, "at 8° from [01−1]": 6.6, "at 23° from [011]": 12}, "electron_density_of_states_mass_mₑ": 3.9, "effective_density_of_conduction_states_at_300_K_per_cm3": 1.9e+20, "conduction_bottom_at": "zone-boundary point k = (0.5, 0.5, 0.5)", "distance_to_the_next_conduction_band_eV": 0.04, "hole_mass_mₑ": 7.4, "hole_masses_by_direction_mₑ": {"at 5° from a": 3.2, "at 8° from b": 15, "at 4° from the normal to the ab plane": 44}, "hole_density_of_states_mass_mₑ": 7.2, "effective_density_of_valence_states_at_300_K_per_cm3": 4.8e+20, "valence_top_at": "zone-boundary point k = (0.5, 0, 0)", "distance_to_the_next_valence_band_eV": 0.04}, "structure": {"cell": {"a": 5.133, "b": 6.851, "c": 11.676, "alpha": 75.16, "beta": 81.67, "gamma": 88.23}, "sites": [["C", "2i", 0.045, 0.2813, 0.3688], ["C", "2i", 0.2257, 0.1868, 0.2985], ["C", "2i", 0.4104, 0.3344, 0.2385], ["H", "2i", -0.0072, 0.5893, 0.3547], ["H", "2i", 0.1344, 0.8401, 0.928], ["H", "2i", 0.2192, 0.0321, 0.2943], ["H", "2i", 0.2392, 0.9309, 0.5637], ["H", "2i", 0.2945, 0.7138, 0.5134], ["H", "2i", 0.2863, 0.5475, 0.892], ["H", "2i", 0.3181, 0.9813, 0.8041], ["H", "2i", 0.4658, 0.8622, 0.9273], ["H", "2i", 0.4775, 0.6118, 0.2737], ["N", "2i", 0.1271, 0.4736, 0.3552], ["N", "2i", 0.1748, 0.7941, 0.5606], ["N", "2i", 0.32, 0.8527, 0.8749], ["N", "2i", 0.3405, 0.5132, 0.2639], ["N", "2i", 0.3545, 0.6784, 0.8301], ["Cl", "2i", 0.2247, 0.2325, 0.9728], ["Cl", "2i", 0.3139, 0.2045, 0.6404]], "relaxed_in": "r²SCAN+rVV10", "starting_structure": "a measured one from the Crystallography Open Database"}, "ground_state": {"method": "r²SCAN+rVV10", "program": "dft", "energy_above_hull_meV_per_atom": 206, "magnetic_order": "none"}, "notes_on_the_results": {"on_the_method": {"known_error": "We have no test on crystals of molecules or on bands as narrow as its holes', whose masses depend strongly on the functional, and whose real carriers often hop as small polarons."}}, "run_times": {"this_property": ["r²SCAN+rVV10 single point with band energies, 6 runs (38 atoms, 30 k-points): from 4 s (bands at 1 k-point) to 23 s (bands at 265 k-points) on 16 vCPUs, summing to 85 s.", "BoltzTraP2, band interpolation and Boltzmann transport (38 atoms, 6 bands, 439 irreducible k-points): 6 s on 4 vCPUs (AMD EPYC).", "Together these used 23 vCPU-minutes."]}}